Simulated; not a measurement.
{"formula": "Bi2ScGaO6", "space_group": "P2_1/c", "property": "electric field gradients and quadrupole couplings", "method": {"name": "r²SCAN", "program": "dft", "known_error": "In our tests on 74 crystals, 83 quadrupole couplings of various elements lay typically 10% from the measured ones, and within 25% four times in five, though small ones can be far off."}, "notes": ["The gradients are for atoms at rest. Vzz is the tensor's principal value of largest size. A coupling is the size of eQVzz/h, for the isotope's tabulated quadrupole moment Q (Stone, IAEA, INDC(NDS)-0833, 2021, and for Bi arXiv:2503.19488). A site's number counts its element's sites in the structure's order. The gradients are calculated with harder PAW data than usual, which can change the gradients at elements other than Bi by about a tenth.", "Spin–orbit coupling is left out, which can move the gradients at and beside Bi. In our tests it moved some heavy elements' by next to nothing, and Bi's in Bi₂Se₃ by over half.", "The remaining notes are on the crystal's structure and ground state.", "With spin–orbit coupling a gap in r²SCAN is usually too narrow, so it needn't be nearer the real one than the gap without."], "caution": "Some of these results are doubtful; see the notes after them.", "values": {"sites": {"Bi": {"Vzz_1e21_V_per_m2": -13.8, "asymmetry": 0.16, "Vzz_axis": "at 41° to its shortest bond (to O)", "isotope": "209Bi", "quadrupole_coupling_size_MHz": 141, "highest_NQR_line_MHz": 23.4}, "Sc": {"Vzz_1e21_V_per_m2": 0.59, "asymmetry": 0.69, "isotope": "45Sc", "quadrupole_coupling_size_MHz": 3.12, "highest_NQR_line_MHz": 0.634}, "Ga": {"Vzz_1e21_V_per_m2": -0.46, "asymmetry": 1.0, "isotope": "69Ga", "quadrupole_coupling_size_MHz": 1.9, "highest_NQR_line_MHz": 1.09}, "O1": {"Vzz_1e21_V_per_m2": 1.83, "asymmetry": 0.14, "isotope": "17O", "quadrupole_coupling_size_MHz": 1.13, "highest_NQR_line_MHz": 0.338}, "O2": {"Vzz_1e21_V_per_m2": 2.45, "asymmetry": 0.22, "isotope": "17O", "quadrupole_coupling_size_MHz": 1.51, "highest_NQR_line_MHz": 0.45}, "O3": {"Vzz_1e21_V_per_m2": 3.16, "asymmetry": 0.94, "isotope": "17O", "quadrupole_coupling_size_MHz": 1.96, "highest_NQR_line_MHz": 0.523}}}, "structure": {"cell": {"a": 5.471, "b": 5.72, "c": 9.592, "beta": 124.7}, "sites": [["Bi", "4e", 0.2405, 0.0448, 0.749], ["Sc", "2a", 0, 0, 0], ["Ga", "2d", 0.5, 0, 0.5], ["O", "4e", 0.1511, 0.1905, 0.4528], ["O", "4e", 0.2667, 0.7036, 0.4514], ["O", "4e", 0.3575, 0.0289, 0.2571]], "relaxed_in": "r²SCAN", "starting_structure": "a calculated one from the Alexandria database"}, "ground_state": {"method": "r²SCAN", "program": "dft", "energy_above_hull_meV_per_atom": 57, "magnetic_order": "none"}, "notes_on_the_results": {"notes": ["By Löwdin's projections, Bi's p orbital along the axis of Vzz holds 0.53 electrons, and the two across it 0.51 each on average. These counts move charge from anions to cations, so they compare only between sites with like neighbours, and to about 0.03 electron. In our tests an imbalance of under 0.2 electron followed the gradient poorly.", "Where the asymmetry is near 1, Vzz's sign and axis say little.", "The remaining notes are on the crystal's structure and ground state.", "Without spin–orbit coupling, a wide gap in r²SCAN of an oxide of Bi is typically within about 10% of the measured edge of absorption."]}, "run_times": {"this_property": ["r²SCAN single point with electric field gradients (20 atoms, 150 k-points, 800 eV cutoff): 29 s on 16 vCPUs (AMD EPYC).", "r²SCAN single point (20 atoms, 150 k-points): 12 s on 16 vCPUs (AMD EPYC).", "Together these used 11 vCPU-minutes."]}}